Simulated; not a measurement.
{"formula": "Cs2Al2As2O7", "space_group": "Imm2", "property": "surface energy and band edges", "of": {"face": "(0 1 0)", "terminations": ["Cs2O, with AlO at 1.62 Å beneath it as cut", "AlO, with As at 0.40 Å beneath it as cut"]}, "method": {"name": "r²SCAN on a slab, with HSE06 for the band edges that are marked so", "program": "dft", "known_error": "In our tests on ten faces, ionisation energies were on average 0.4 eV off in HSE06 and 0.8 in r²SCAN, and up to 1.1 and 1.7 too low (MgO), and seven faces' affinities 0.3 and 0.4 eV off on average, and up to 0.9 and 1.2; the surface energy is untested."}, "notes": ["The cut parts groups that share a corner in the crystal, and leaves the bridging O on only one of them. Such a face may bond again in a way that wasn't found, and lie much lower.", "The band edges are the crystal's own, and leave out the face's states in the gap, which either side may hold.", "The cut breaks 16.4 Cs–O (3.14 to 3.94 Å), 6.1 Cs–As (3.86 to 3.96 Å) and 2.0 Al–O (1.72 Å) bonds per nm², for the two new faces together.", "The slab's two sides differ, so its energy and stress are their means, and any pair of numbers is in the order of the terminations.", "The slab is bare and stoichiometric. A learned potential (PET-OMat) chose its cut and starting positions, from which r²SCAN relaxed it, with its middle held. A reconstruction may have been missed.", "The remaining notes are on the crystal's structure and ground state.", "The gap in r²SCAN is typically 20 to 30% too narrow, by our tests."], "structure": {"cell": {"a": 5.485, "b": 10.058, "c": 8.894}, "sites": [["Cs", "2a", 0, 0, 0], ["Cs", "2b", 0, 0.5, 0.1463], ["Al", "4d", 0, 0.162, 0.406], ["As", "4d", 0, 0.2984, 0.7269], ["O", "2a", 0, 0, 0.3429], ["O", "4d", 0, 0.1608, 0.6049], ["O", "8e", 0.2433, 0.2464, 0.8437]], "relaxed_in": "r²SCAN", "starting_structure": "a calculated one from the Materials Project", "slab": {"atoms": 52, "thickness_A": 20.1, "surface_cell": {"a": 5.48, "b": 8.89, "gamma": 90.0}}}, "values": {"mean_surface_energy_J_per_m2": 0.83, "ionisation_energy_eV": [3.95, 6.35], "electron_affinity_eV": [-0.11, 2.28], "ionisation_energy_hse06_eV": [4.47, 6.87], "electron_affinity_hse06_eV": [-0.38, 2.02], "filled_surface_states_above_valence_top_eV": 0.55, "mean_tensile_surface_stress_averaged_over_directions_N_per_m": -0.1, "outer_atoms_move_out_from_slab_middle_A": [{"O": -0.08, "Cs": -0.12}, {"O": 0.16, "Al": -0.34}]}, "ground_state": {"method": "r²SCAN", "program": "dft", "energy_above_hull_meV_per_atom": 0, "magnetic_order": "none"}, "notes_on_the_results": {"notes": ["Another cut of this face gives 0.79 J/m², as the mean of its two sides.", "Another cut of this face gives 0.81 J/m²."]}, "run_times": {"this_property": ["The learned potential PET-OMat, first guess at the structure, which DFT may not use (13 atoms): 15 s on 4 vCPUs (AMD EPYC).", "The learned potential PET-OMat, screening and relaxations of candidate slabs, 3 runs (at most 128 atoms): from 2.8 min (1 face) to 19 min (12 faces) on 16 vCPUs (AMD EPYC), summing to 27 min.", "r²SCAN single point, 35 runs: from 13 s (52 atoms, 6 k-points, cell with vacuum) to 9.1 min (130 atoms, 32 k-points, cell with vacuum) on 16 vCPUs (AMD EPYC), summing to 53 min.", "r²SCAN single point, 8 runs: from 10 s (13 atoms, 4×4×4 k-mesh) to 34 s (26 atoms, 40 k-points) on 4 vCPUs (AMD EPYC), summing to 3.3 min.", "r²SCAN relaxation in a fixed cell, 14 runs (cell with vacuum): from 26 s (52 atoms, 6 k-points, 5 steps) to 4.6 min (78 atoms, 20 k-points, 9 steps) on 16 vCPUs (AMD EPYC), summing to 24 min.", "r²SCAN single point with band energies, 6 runs (cell with vacuum): from 55 s (52 atoms, 12 k-points, bands at 22 k-points) to 5.3 min (78 atoms, 48 k-points, bands at 17 k-points) on 16 vCPUs (AMD EPYC), summing to 20 min.", "r²SCAN single point with band energies (13 atoms, 32 k-points, bands at 1 k-point): 10 s on 4 vCPUs (AMD EPYC).", "HSE06 single point with band energies (13 atoms, 32 k-points, bands at 2 k-points): 51 s on 16 vCPUs (Intel Xeon).", "HSE06 single point, 6 runs (cell with vacuum): from 65 s (39 atoms, 6 k-points) to 2.8 min (78 atoms, 4 k-points) on 16 vCPUs (AMD EPYC), summing to 13 min.", "Together these used 37 vCPU-hours.", "These runs were for 9 cuts of its faces together."]}}